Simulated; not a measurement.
{"formula": "LaInGeS4", "space_group": "P2_1", "property": "electric field gradients and quadrupole couplings", "method": {"name": "r²SCAN+rVV10", "program": "dft", "known_error": "In our tests on 74 crystals, 83 quadrupole couplings of various elements lay typically 10% from the measured ones, and within 25% four times in five, though small ones can be far off."}, "notes": ["The gradients are for atoms at rest. Vzz is the tensor's principal value of largest size. A coupling is the size of eQVzz/h, for the isotope's tabulated quadrupole moment Q (Stone, IAEA, INDC(NDS)-0833, 2021). A site's number counts its element's sites in the structure's order.", "Spin–orbit coupling is left out, which can move the gradients at and beside In. In our tests it moved some heavy elements' by next to nothing, and Bi's in Bi₂Se₃ by over half.", "The remaining notes are on the crystal's structure and ground state.", "The gap in r²SCAN+rVV10 is typically 20 to 30% too narrow, by our tests."], "caution": "Some of these results are doubtful; see the notes after them.", "structure": {"cell": {"a": 6.658, "b": 6.712, "c": 8.517, "beta": 107.42}, "sites": [["La", "2a", 0.2355, 0, 0.0554], ["In", "2a", 0.2801, 0.0933, 0.5676], ["Ge", "2a", 0.2111, 0.5316, 0.8064], ["S", "2a", 0.0244, 0.2744, 0.2364], ["S", "2a", 0.0147, 0.2599, 0.7778], ["S", "2a", 0.4046, 0.5675, 0.0688], ["S", "2a", 0.4103, 0.5181, 0.6423]], "relaxed_in": "r²SCAN+rVV10", "starting_structure": "a calculated one from the Open Quantum Materials Database"}, "values": {"sites": {"La": {"Vzz_1e21_V_per_m2": -6.62, "asymmetry": 0.84, "isotope": "139La", "quadrupole_coupling_size_MHz": 33.0, "highest_NQR_line_MHz": 6.53}, "In": {"Vzz_1e21_V_per_m2": -4.34, "asymmetry": 0.78, "Vzz_axis": "at 16° to its shortest bond (to S)", "isotope": "115In", "quadrupole_coupling_size_MHz": 81.0, "highest_NQR_line_MHz": 12.8}, "Ge": {"Vzz_1e21_V_per_m2": -2.79, "asymmetry": 0.6, "isotope": "73Ge", "quadrupole_coupling_size_MHz": 13.2, "highest_NQR_line_MHz": 2.13}, "S1": {"Vzz_1e21_V_per_m2": 11.8, "asymmetry": 0.14, "isotope": "33S", "quadrupole_coupling_size_MHz": 19.7, "highest_NQR_line_MHz": 9.9}, "S2": {"Vzz_1e21_V_per_m2": 11.7, "asymmetry": 0.18, "isotope": "33S", "quadrupole_coupling_size_MHz": 19.6, "highest_NQR_line_MHz": 9.87}, "S3": {"Vzz_1e21_V_per_m2": 13.1, "asymmetry": 0.14, "isotope": "33S", "quadrupole_coupling_size_MHz": 21.9, "highest_NQR_line_MHz": 11.0}, "S4": {"Vzz_1e21_V_per_m2": 14.6, "asymmetry": 0.2, "isotope": "33S", "quadrupole_coupling_size_MHz": 24.6, "highest_NQR_line_MHz": 12.4}}}, "ground_state": {"method": "r²SCAN+rVV10", "program": "dft", "energy_above_hull_meV_per_atom": 126, "magnetic_order": "none"}, "notes_on_the_results": {"notes": ["By Löwdin's projections, In's p orbital along the axis of Vzz holds 0.34 electrons, and the two across it 0.29 each on average. These counts move charge from anions to cations, so they compare only between sites with like neighbours, and to about 0.03 electron. In our tests an imbalance of under 0.2 electron followed the gradient poorly.", "Where the asymmetry is near 1, Vzz's sign and axis say little.", "The remaining notes are on the crystal's structure and ground state.", "The crystal's relaxation moved far from the starting structure."]}, "run_times": {"this_property": ["r²SCAN+rVV10 single point with electric field gradients (14 atoms, 120 k-points): 19 s on 16 vCPUs (AMD EPYC).", "r²SCAN+rVV10 single point (14 atoms, 120 k-points): 23 s on 16 vCPUs (AMD EPYC).", "Together these used 11 vCPU-minutes."]}}